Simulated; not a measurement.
{"formula": "GeS", "space_group": "Pnma", "property": "point defect", "of": {"defect": "As on Ge's site"}, "method": {"name": "r²SCAN+rVV10 supercell at one k-point, searched from several starting structures in PBEsol, corrected for its size, and set against HSE06's band edges", "program": "VASP 6.6.1, with our DFT code for the band edges and the permittivity, and pydefect 0.10.1 for the correction", "known_error": "Twenty donors' levels were 0.15 eV from measured ones on average, but the seven deeper than 0.1 eV were 0.4 off and the worst 1.4; formation energies were 0.5 eV off for Schottky and Frenkel pairs, nearly all in halides, and a like calculation of neutral oxygen vacancies was 0.8 eV off."}, "notes": ["Charges from +1 to −1 were calculated, in a supercell of 48 atoms whose images lie 9.6 Å apart. There, at one mean-value k-point, away from Γ, VASP relaxed eight defect structures with PBEsol, and then, with r²SCAN+rVV10, the best at each charge that the defect held. A relaxation stops, often at its first step in the second functional, once it is predicted to gain under 4 meV more in the first or 8 meV in the second, and that gain is counted. One that runs out of steps may have up to 50 meV left. The size correction (after Kumagai and Oba) uses a static permittivity of 16 to 20 by axis.", "Only the nearest neighbours are listed, so longer bonds may be left out.", "The remaining notes are on the crystal's structure and ground state.", "The gap in r²SCAN+rVV10 is typically 20 to 30% too narrow, by our tests."], "structure": {"cell": {"a": 10.573, "b": 3.605, "c": 4.424}, "sites": [["Ge", "4c", 0.1244, 0.25, 0.1302], ["S", "4c", 0.3476, 0.25, 0.9902]], "relaxed_in": "r²SCAN+rVV10", "starting_structure": "a measured one from the Crystallography Open Database"}, "values": {"host_band_gap_eV": 1.69, "stable_charges": [1, -1], "transition_levels": [{"charges": "+1/-1", "above_valence_band_eV": 1.07, "below_conduction_band_eV": 0.62}], "formation_energy_with_fermi_level_at_valence_band_top_eV": {"+1": 0.3, "0": 1.5, "-1": 2.45}, "formation_energy_with_fermi_level_in_mid_gap_eV": 1.15, "growth_for_these_energies": {"favours_the_defect": "most", "chemical_potentials_from_elements_at_0_K_eV": {"As": -0.16, "Ge": 0.0}, "in_equilibrium_with": ["the phases into which the crystal would decompose, in its place", "solid GeS₂ from the Materials Project", "solid GeAsS (structure by analogy)"]}, "capture_of_a_carrier": {"charge_before": -1, "captures": "hole", "zero_phonon_line_eV": 0.94, "relaxation_energy_eV": 0.67, "mean_phonon_energy_meV": 13, "huang_rhys_factor": 52.4, "classical_barrier_to_nonradiative_capture_eV": 0.03, "emission_peak_if_radiative_eV": null, "emission_width_at_300_K_eV": null}}, "ground_state": {"method": "r²SCAN+rVV10", "program": "our DFT code", "energy_above_hull_meV_per_atom": 20, "magnetic_order": "none"}, "notes_on_the_results": {"notes": ["Aligned by the mean electrostatic potential, HSE06's valence-band top lies 0.20 eV below r²SCAN+rVV10's, and its conduction-band bottom 0.21 eV above r²SCAN+rVV10's, whose gap is 1.28 eV with the supercell's settings. Unless it is said below, a deep level stays put while those edges move, so its depth changes by that edge's shift.", "The level (+1/−1) takes more than one electron at once (negative U), and there the charge 0 lies 0.13 eV higher.", "At a charge of +1, it has 3 S at 2.29 Å, where Ge had 3 S at 2.43 Å, and lies 0.3 Å off the site. At a charge of −1, it has 2 S at 2.32 Å and 1 Ge at 2.55 Å, where Ge had 3 S at 2.43 Å, and lies 0.8 Å off the site.", "These energies put the crystal 20 meV per atom above its competing phases of other formulas, which is within the functional's error, so it is taken as level with them, which narrows the chemical potentials' range or fixes them.", "At a charge of −1 the defect can capture a hole from the valence-band top, which frees 0.94 eV. The atoms then move, by 7.1 amu^½ Å in mass-weighted distance, and give 0.67 eV to phonons, so the emission peaks at 0.27 eV. Of that relaxation, 0.07 eV is the correction for the cell's size, mostly for the ions' polarisation beyond it. The motion and its forces are only those within the cell. By the forces that set off that motion, the phonons' mean energy is 13 meV, and so the Huang–Rhys factor is 52. That makes the band 0.22 eV wide at half its height in the cold, and 0.44 eV at 300 K. The two states' parabolas cross 0.03 eV up, which is the classical barrier to capture without light. Any error in HSE06's gap passes into these energies. This capture is at the level (0/−1), 0.94 eV above the valence-band top and 0.75 eV below the conduction-band bottom. That isn't among the levels above, since the state at a charge of 0 misses being stable by 0.13 eV where it comes nearest. In that state, with one unpaired electron and 53% of the atoms' spin on one As, it has 2 S at 2.27 Å, where Ge had 3 S at 2.43 Å, and lies 0.3 Å off the site. Stiff modes rule the phonons' mean energy, so the Huang–Rhys factor is a lower bound. By these energies so much of what the capture frees goes to phonons that it would hardly give light, so its peak and width are only for information. In our tests in GaN, this method's emission peaks were 0.15 to 0.9 eV too low."]}, "run_times": {"this_property": ["Our DFT code, r²SCAN single point, 2 runs (8 atoms): 4 s (60 k-points) and 7 s (240 k-points) on 4 vCPUs (AMD EPYC).", "Our DFT code, r²SCAN single point with band energies, 3 runs (8 atoms): from 4 s (60 k-points, bands at 14 k-points) to 10 s (60 k-points, bands at 100 k-points) on 4 vCPUs (AMD EPYC), summing to 21 s.", "Our DFT code, HSE06 single point with band energies (8 atoms, 96 k-points, bands at 3 k-points): 56 s on 16 vCPUs (AMD EPYC).", "Our DFT code, r²SCAN DFPT Γ-point phonons, permittivity and Born charges with their ground state (8 atoms, 120 k-points, 576-point k-mesh for the density and further k-points of its own for the field's response): 55 s on 16 vCPUs (AMD EPYC).", "pydefect, finite-size charge corrections, 8 runs: 2 s each on 4 vCPUs (AMD EPYC), summing to 16 s.", "Its runs, timed or not, include those on the perfect crystal, and any on an element, but not those behind its hull of competing phases."]}}